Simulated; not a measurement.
{"formula": "ScFe4B2", "space_group": "Cmmm", "property": "magnetic moments under pressure", "method": {"name": "r²SCAN, from cells of slightly less and more volume with the shape and atoms relaxed, at 0 K", "program": "dft", "known_error": "In our tests of r²SCAN on three strongly magnetic metals, the net moment's fall with pressure was within 12% of the measured one in two of them, but three times too small in YFe₂, and in 29 crystals whose d ln m/d ln V was 1 or more, another meta-GGA found no magnetic order in half, and typically differed by a factor of two in the rest."}, "notes": ["The remaining notes are on the crystal's structure and ground state.", "r²SCAN puts the magnetic metals Cr, Fe and Co too low in energy beside many of their compounds, so one that has been made can seem unstable, most of all where that element is among its competing phases.", "r²SCAN can give a metal moments that are too large, or that the real one lacks, and can choose the wrong order."], "values": {"log_moment_slope_with_log_volume": 1.36, "hydrostatic_bulk_modulus_GPa": 160}, "structure": {"cell": {"a": 3.617, "b": 13.267, "c": 3.151}, "sites": [["Sc", "2a", 0, 0, 0], ["Fe", "4i", 0, 0.3265, 0], ["Fe", "4j", 0, 0.1735, 0.5], ["B", "4j", 0, 0.4329, 0.5]], "relaxed_in": "r²SCAN", "starting_structure": "a calculated one from the Alexandria database"}, "ground_state": {"method": "r²SCAN", "program": "dft", "energy_above_hull_meV_per_atom": 99, "magnetic_order": "ferromagnetic"}, "notes_on_the_results": {"notes": ["With 2% less and more volume (steps of 0.02 in ln V), and the shape and atoms relaxed, in the same magnetic order, the pressure changes by +3.48 and −2.92 GPa, which is a bulk modulus of 160 GPa. Each 1% of volume changes a by 0.12%, b by 0.28% and c by 0.61%.", "The integral of the spin density's size, which is 1.52 μB per atom, changes by −2.54% when squeezed and by +2.89% when stretched, so d ln m/d ln V is 1.36. The net moment changes by −0.220 and +0.282 μB per formula unit."]}, "run_times": {"this_property": ["r²SCAN relaxation in a fixed cell, 8 runs (7 atoms, 1,200 k-points, spin-polarised): from 13 s (3 steps) to 35 s (4 steps) on 16 vCPUs, summing to 2.8 min."]}}